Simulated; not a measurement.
{"formula": "Eu(OH)2Cl", "space_group": "P2_1/m", "property": "orbital make-up of the electronic states", "method": {"name": "r²SCAN, with Löwdin's projections of the states", "program": "our DFT code", "known_error": "In our tests on 61 crystals, our DFT code and VASP agreed within 0.05 eV on a centre and 1 point on a share nine times in ten, but another choice of orbitals often changes a share by 10 to 60% of itself, and typically moves a centre by 0.1 eV, or by 0.3 for an early metal's d and 0.7 for a metal's p."}, "notes": ["Our DFT code projects the states on free atoms' orbitals, made orthogonal by Löwdin's method, and our own script averages over energy, so counts and shares are approximate.", "A shell's centre is the mean energy of the middle 80% of its filled states, over all its element's atoms, and its marks are the means around their 10% and 90% points. Its count includes its share of the bonds, so a formally empty shell has one too.", "What a shell has below the lowest energy that is counted, as in the 2s bands of N, O and F, is left out, so its count can be short.", "Energies are from the valence-band top, and states are counted down to −12 eV. A shell may have gaps between its marks, so its centre is a mean and needn't be a level. Weight in a distant band can pull a mark far out, and the centre too.", "The shares of the highest filled and the lowest empty state are means over any states that are degenerate with them. Those within 0.3 eV can differ, since a flatter band nearby can outweigh that state.", "The rest of the states lies in shells that aren't named, such as most elements' outer s, or in no orbital, as between the atoms. Most metals' empty p shells aren't projected on, so their neighbours' counts and shares take in part of that weight.", "The d shell of Eu is wide enough to take in part of the neighbours' states, so its weight in the filled states can be too high.", "These states are calculated without spin–orbit coupling, which would split Eu 4f.", "The remaining notes are on the crystal's structure and ground state.", "r²SCAN puts Eu's filled 4f levels too high, which narrows the gap of a compound of divalent Eu or closes it, and its volume can be 5% too small. It also binds trivalent Eu too weakly, by about 0.6 eV for each Eu atom beyond its usual error, in our test against measurement.", "Beside the open 4f shell of trivalent Ce, Eu or Yb, the gap in r²SCAN usually opens at the 4f levels, and was 4 to 8 times too narrow in our tests on five oxides.", "r²SCAN can choose the wrong magnetic order, or give one to a crystal that really has none."], "caution": "The crystal's structure or ground state is in some doubt; see the notes after the results.", "structure": {"cell": {"a": 6.124, "b": 3.804, "c": 6.797, "beta": 112.51}, "sites": [["Eu", "2e", 0.1898, 0.25, 0.3699], ["O", "2e", 0.0772, 0.25, 0.6672], ["O", "2e", 0.6045, 0.25, 0.4228], ["H", "2e", 0.2001, 0.25, 0.8083], ["H", "2e", 0.6139, 0.25, 0.2841], ["Cl", "2e", 0.7417, 0.25, 0.9363]], "relaxed_in": "r²SCAN", "starting_structure": "a calculated one, made by putting other elements into a structure from the Materials Project or the Crystallography Open Database and relaxing it with the learned potential PET-OMat"}, "values": {"filled_shells": {"Eu 5d": {"electrons_per_atom": 1.1, "centre_eV": -2.74, "lower_mark_eV": -5.5, "upper_mark_eV": -1.1}, "Eu 4f": {"electrons_per_atom": 6.2, "centre_eV": -1.03, "lower_mark_eV": -1.8, "upper_mark_eV": -0.4}, "O 2p": {"electrons_per_atom": 4.9, "centre_eV": -2.71, "lower_mark_eV": -5.6, "upper_mark_eV": -0.8}, "H 1s": {"electrons_per_atom": 0.3, "centre_eV": -5.4, "lower_mark_eV": -5.8, "upper_mark_eV": -3.9}, "Cl 3p": {"electrons_per_atom": 5.5, "centre_eV": -1.46, "lower_mark_eV": -2.7, "upper_mark_eV": -0.5}}, "shares_within_0.3_eV_of_the_valence_band_top_percent": {"Eu 4f": 43, "O 2p": 33, "Cl 3p": 21, "Eu 5d": 1, "the rest": 2}, "shares_within_0.3_eV_of_the_conduction_band_bottom_percent": {"Eu 4f": 86, "O 2p": 10, "Cl 3p": 1, "Eu 5d": 1, "the rest": 1}, "shares_of_the_highest_filled_state_percent": {"O 2p": 48, "Eu 4f": 34, "Cl 3p": 16, "Eu 5d": 1, "the rest": 1}, "shares_of_the_lowest_empty_state_percent": {"Eu 4f": 96, "O 2p": 2, "the rest": 2}, "other_spins_edge_below_the_valence_band_top_eV": 0.18, "other_spins_edge_above_the_conduction_band_bottom_eV": 3.95, "top_and_bottom_have_opposite_spins": false}, "ground_state": {"method": "r²SCAN", "program": "our DFT code", "energy_above_hull_meV_per_atom": 0, "magnetic_order": "ferromagnetic", "kind_of_order_is_decided_in_this_method": false}, "notes_on_the_results": {"notes": ["The remaining notes are on the crystal's structure and ground state.", "Its Eu has a moment of about 6 μB, which marks it as trivalent, or nearly so. The real trivalent ion has no moment in its ground state, since its orbital moment, which is left out here, cancels its spin. r²SCAN also puts its one empty majority-spin 4f level at or just above the Fermi level, which closes any real gap or makes it far too narrow.", "The magnetic order is undecided, since the lowest states are too close to rank with confidence.", "The gap depends on the order: in r²SCAN and on the same k-points, another state, with opposed spins and no net moment, has a gap that is 0.16 eV wider."]}, "run_times": {"this_property": ["Our DFT code, r²SCAN single point with density of states (12 atoms, 200 k-points, 1,350-point k-mesh for the density of states, spin-polarised): 49 s on 16 vCPUs (AMD EPYC)."]}}